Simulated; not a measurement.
{"formula": "RuMo2Se4", "space_group": "P-1", "property": "point defect", "of": {"defect": "S on Se's site", "site": ["Se", "2i", 0.3705, 0.6265, 0.2716]}, "method": {"name": "HSE06 supercell at one k-point, with the atoms held where r²SCAN left them after a search in PBEsol, and corrected for its size", "program": "VASP 6.6.1, with our DFT code for the band gap and the permittivities, and pydefect 0.10.1 for the correction"}, "notes": ["VASP then ran HSE06 on one of the defect's structures and on the perfect cell, with the atoms held. Those are the states that were stable in r²SCAN or might become so, and the hybrid hasn't tested any other charge. The valence-band top is the perfect cell's highest level, moved by r²SCAN's step from its k-point to the true top, and the gap of 0.9 eV is HSE06's by our DFT code.", "An electron that might trap itself beside it wasn't sought. Only the nearest neighbours are listed, so longer bonds may be left out."], "structure": {"cell": {"a": 6.705, "b": 6.709, "c": 6.814, "alpha": 92.14, "beta": 94.38, "gamma": 94.02}, "sites": [["Ru", "2i", 0.0504, 0.4108, 0.238], ["Mo", "2i", 0.0845, 0.7625, 0.448], ["Mo", "2i", 0.2633, 0.4589, 0.5906], ["Se", "2i", 0.1222, 0.285, 0.8825], ["Se", "2i", 0.2304, 0.1311, 0.3809], ["Se", "2i", 0.2769, 0.7873, 0.7835], ["Se", "2i", 0.3705, 0.6265, 0.2716]], "relaxed_in": "r²SCAN", "starting_structure": "a calculated one from the Materials Project"}, "values": {"host_band_gap_eV": 0.91, "stable_charges": [0], "transition_levels": []}, "ground_state": {"method": "r²SCAN", "program": "our DFT code", "energy_above_hull_meV_per_atom": 0, "magnetic_order": "none"}, "notes_on_the_results": {"notes": ["Charges from +2 to −2 were calculated, in a supercell of 56 atoms whose images lie 10.9 Å apart. There, at one mean-value k-point, away from Γ, VASP relaxed 17 defect structures with PBEsol, and then, with r²SCAN, the best at each charge that the defect held. A relaxation stops, often at its first step in the second functional, once it is predicted to gain under 4 meV more in the first or 8 meV in the second, and that gain is counted. One that runs out of steps may have up to 50 meV left. The size correction (after Kumagai and Oba) uses a static permittivity of 13.6 to 18.0 by axis. Of three sites it is on the one that is lowest at a charge of 0, by 0.02 and 0.04 eV in PBEsol. Its other charges were started only there, and on another site its levels may differ. Of the four sites that Se has, only three were calculated.", "The defect is neutral at every Fermi level, with no level found in the gap. No positive state was found to be stable in the gap. No negative state was found to be stable in the gap.", "Counting from the valence-band top, the study from r²SCAN's energies, in the same gap, has no level in the gap.", "At a charge of 0, it has 1 Ru at 2.39 Å and 3 Mo at 2.43 to 2.60 Å, where Se had 1 Ru at 2.49 Å and 3 Mo at 2.54 to 2.67 Å.", "The remaining notes are on the crystal's structure and ground state.", "At its size, the gap in r²SCAN is typically 20 to 40% too narrow, by our tests, and can be under half the real one."], "on_the_method": {"known_error": "This sort of defect wasn't checked systematically, but donors' levels deeper than 0.1 eV were 0.3 eV from measured ones on average, and anion vacancies' 0.5 eV."}}, "run_times": {"this_property": ["Our DFT code, r²SCAN single point (14 atoms, 36 k-points): 13 s on 4 vCPUs (AMD EPYC).", "Our DFT code, HSE06 single point with band energies (14 atoms, 48 k-points, bands at 1 k-point): 6.0 min on 16 vCPUs (AMD EPYC).", "Our DFT code, HSE06 single point (14 atoms, 48 k-points): 3.4 min on 16 vCPUs (Intel Xeon).", "Our DFT code, r²SCAN single point with band energies (14 atoms, 72 k-points, bands at 4 k-points): 12 s on 16 vCPUs (Intel Xeon).", "Our DFT code, r²SCAN DFPT Γ-point phonons, permittivity and Born charges with their ground state (14 atoms, 128 k-points, further k-points of its own for the field's response): 6.6 min on 16 vCPUs (AMD EPYC).", "pydefect, finite-size charge corrections, 12 runs: 3 to 4 s each on 4 vCPUs (AMD EPYC), summing to 38 s.", "Its runs, timed or not, include those on the perfect crystal, and the semilocal search for the defect's structures."]}}